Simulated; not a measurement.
{"formula": "TlPdPaSe3", "space_group": "Cmcm", "property": "effective masses", "method": {"name": "r²SCAN+rVV10 without spin–orbit coupling or phonons, as the bare bands' conductivity masses, averaged over each edge's carriers at 300 K", "program": "The DFT code and BoltzTraP2 26.3.1"}, "notes": ["A carrier's mass is the harmonic mean over directions.", "The distance to the next band is the least at one k-point, among the states within 0.1 eV of the edge.", "Values are capped at 50 mₑ. A heavier mass is only rough, and the interpolation's noise can make it far too light.", "In reality an actinide's 5f bands are much changed by spin–orbit coupling and by correlation, which are left out, so the figures for any edge that is made of them are only a rough guide.", "Coordinates of k are in the reciprocal axes of the conventional cell.", "The remaining notes are on the crystal's structure and ground state.", "Few compounds of Pa have been made, so a missing competing phase is likelier than usual.", "Without spin–orbit coupling, a narrow gap in r²SCAN+rVV10 of a compound of Sb, Te, Hg or Tl can be too wide as well as too narrow.", "With spin–orbit coupling a gap in r²SCAN+rVV10 is usually too narrow, so it needn't be nearer the real one than the gap without."], "caution": "Some of these results are doubtful; see the notes after them.", "values": {"electron_mass_mₑ": 11, "electron_masses_by_direction_mₑ": {"along a": 4.5, "along b": 39, "along c": "over 50"}, "electron_density_of_states_mass_mₑ": 18, "effective_density_of_conduction_states_at_300_K_per_cm3": 1.9e+21, "conduction_bottom_at": "near k = (0.41, 1, 0)", "distance_to_the_next_conduction_band_eV": 0.0, "hole_mass_mₑ": 2.5, "hole_masses_by_direction_mₑ": {"along a": 1.4, "along c": 3.7, "along b": 5.6}, "hole_density_of_states_mass_mₑ": 3.1, "effective_density_of_valence_states_at_300_K_per_cm3": 1.3e+20, "valence_top_at": "Γ", "distance_to_the_next_valence_band_eV": 0.0}, "structure": {"cell": {"a": 4.073, "b": 14.17, "c": 10.499}, "sites": [["Tl", "4c", 0, 0.2428, 0.25], ["Pd", "4c", 0, 0.5442, 0.25], ["Pa", "4a", 0, 0, 0], ["Se", "4c", 0, 0.9326, 0.25], ["Se", "8f", 0, 0.3657, 0.541]], "relaxed_in": "r²SCAN+rVV10", "starting_structure": "a calculated one from the Alexandria database"}, "ground_state": {"method": "r²SCAN+rVV10", "program": "dft", "energy_above_hull_meV_per_atom": 0, "magnetic_order": "none"}, "notes_on_the_results": {"notes": ["Electrons, whose edge lies at a point near k = (0.41, 1, 0): 4.45 mₑ along a, 38.7 along b and 71 along c, with a harmonic mean of 11.3. Their density-of-states mass, with all bands and valleys, is 17.9 mₑ. At the edge's own wavevector, the next band lies 0.03 eV higher. Among the states within 0.1 eV of the edge, that vertical distance falls to zero.", "The gap of these bands, 0.64 eV, is well under HSE06's with spin–orbit coupling, 1.10, so their edges may be other states than the real ones, or have other shapes."], "on_the_method": {"known_error": "We have no test on bands as narrow as its electrons', whose masses depend strongly on the functional, and whose real carriers often hop as small polarons."}}, "run_times": {"this_property": ["r²SCAN+rVV10 single point with band energies, 5 runs (12 atoms, 96 k-points): from 8 s (bands at 42 k-points) to 41 s (bands at 320 k-points) on 16 vCPUs, summing to 2.4 min.", "r²SCAN+rVV10 single point with band energies, 2 runs (12 atoms, 96 k-points): 26 s (bands at 19 k-points) and 29 s (bands at 1 k-point) on 4 vCPUs (Intel Xeon).", "BoltzTraP2, band interpolation and Boltzmann transport (12 atoms, 13 bands, 506 irreducible k-points): 15 s on 4 vCPUs (AMD EPYC).", "Together these used 43 vCPU-minutes."]}}